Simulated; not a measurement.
{"formula": "CdS", "space_group": "Fm-3m", "property": "band gap's change with temperature", "method": {"name": "the non-adiabatic theory of Allen, Heine and Cardona, with r²SCAN's electrons and harmonic phonons from displaced atoms in a supercell, and a learned potential's thermal expansion", "program": "VASP 6.6.1, with our DFT code for the Born charges, the electronic permittivity and the expansion's effect on the gap; UPET 0.3.1 for the learned potentials; phonopy 4.13.0 to test the phonons; and our own scripts for the force constants, the longest polar waves, Fröhlich's estimate and the expansion", "known_error": "In our tests on tetrahedral group IV, III–V and II–VI semiconductors, 12 slopes near 300 K were typically 12% off measurement, mostly too gentle, and 15 zero-point shifts 40% off (most against the values in Miglio et al., arXiv:2011.12765), mostly too large in size, but other crystals may err far more: in LiH the method missed nearly all of the gap's measured fall from 0 to 300 K."}, "notes": ["Each shift, and each change of the cell, is from the static crystal, whose atoms are at rest. A band edge's shift is positive upward in energy. The edges' wave vectors are the ground state's, and a real or warm crystal may order its valleys otherwise. Excitons, spin–orbit coupling and the phonons' anharmonicity are left out.", "The thermal expansion is by the quasi-harmonic approximation to first order, in the learned potential PET-OMAD, on a structure that the potential relaxed and DFT didn't. Its strains are put on the cell that is given, and DFT gives their effect on the gap.", "Such potentials' expansions are typically 10 to 20% off measurement, and sometimes far more.", "The phonons were calculated in one supercell, of 54 atoms and with one wave vector for its electrons, and interpolated to a mesh of 32×32×32, with a correction for longer polar waves.", "A broadening of the levels by 20 meV leaves the polar phonons' part of the slope unsure by about 20%, and usually too steep.", "Fröhlich's binding, αħω, is what the field of the polar phonons alone would give a carrier at its band edge, and is only for comparison. Its mass is the square of the mean of √m over directions and over the edge's bands, a polar phonon's energy from the edge.", "The gap at 300 K is the ground state's gap plus the shift, so it has that gap's error.", "The remaining notes are on the crystal's structure and ground state.", "A real form can lie above another if it is made at high pressure or temperature. DFT can also misrank two forms, as r²SCAN puts rutile above anatase, and hcp Co above bcc."], "caution": "Some of these results are doubtful; see the notes after them.", "structure": {"cell": {"a": 5.453}, "sites": [["Cd", "4a", 0, 0, 0], ["S", "4b", 0.5, 0.5, 0.5]], "relaxed_in": "r²SCAN", "starting_structure": "a calculated one from the Materials Project"}, "values": {"slope_at_300_K_meV_per_K": 0.4, "zero_point_shift_meV": -30, "shift_at_300_K_meV": 77, "change_from_0_to_300_K_meV": 107, "band_gap_at_300_K_in_r²SCAN_eV": 0.83, "by_vibrations_at_a_fixed_lattice": {"slope_at_300_K_meV_per_K": 0.4, "zero_point_shift_meV": -30, "shift_at_300_K_meV": 77}, "by_thermal_expansion": {"slope_at_300_K_meV_per_K": -0.01, "zero_point_shift_meV": 0, "shift_at_300_K_meV": 0}, "valence_edge_at_a_fixed_lattice": {"at": "L", "slope_at_300_K_meV_per_K": 0.14, "zero_point_shift_meV": 56, "shift_at_300_K_meV": 79}, "conduction_edge_at_a_fixed_lattice": {"at": "X", "slope_at_300_K_meV_per_K": 0.55, "zero_point_shift_meV": 26, "shift_at_300_K_meV": 156}, "frohlich_coupling": {"hole": 1.6, "electron": 0.92}, "frohlich_binding_meV": {"hole": 54, "electron": 31}, "frohlich_mass_m_e": {"hole": 0.72, "electron": 0.24}, "mean_electronic_permittivity": 7.8, "mean_static_permittivity": 28.5, "mean_polar_phonon_meV": 33, "mean_phonon_meV": 18, "rms_displacement_along_one_axis_pm": {"S": {"0 K": 5.7, "300 K": 11.1}, "Cd": {"0 K": 4.3, "300 K": 10.5}}, "volume_change_in_a_learned_potential_percent": {"0 K": 0.64, "300 K": 2.0}}, "measured": ["Measured on CdS (wurtzite, P63mc): band gap 2.5 eV (bulk).", "Measured on CdS (hexagonal (greenockite)): band gap 2.42 eV (direct).", "Measured on CdS (hexagonal, P63mc): band gap 2.42 eV.", "Measured on CdS (P63mc): electronic permittivity 5.23.", "Measured on CdS (P63mc): electronic permittivity 5.38.", "Measured on CdS (wurtzite, P63mc): electronic permittivity 5.2 (298 K).", "Measured on CdS (hexagonal, P63mc): static permittivity 10 (at 1 MHz).", "Measured on CdS (P63mc): static permittivity 9.5 (single crystal, surface-wave substrate).", "Measured on CdS (P63mc): static permittivity 9.53 (300 K, for longitudinal acoustic mode)."], "ground_state": {"method": "r²SCAN", "program": "our DFT code", "energy_above_hull_meV_per_atom": 80, "band_gap_eV": 0.75, "magnetic_order": "none"}, "notes_on_the_results": {"notes": ["A second learned potential, PET-MAD, gives its own expansion, likewise of a structure that it relaxed, which moves the gap by 0 meV at 0 K and 0 meV at 300 K, with a slope of −0.006 meV/K.", "Halving that mesh moves the shifts at 0 and 300 K by 15 and 3 meV, and the slope by 0.10 meV/K, so they are rough.", "In VASP's runs for the vibrations, the gap between the wave vectors of the ground state's edges is 0.73 eV before any shift.", "The gap's slope is positive here, in all or at a fixed lattice, and we haven't shown that this method gets any gap's widening right. Such a slope can hang on soft vibrations, which depend on the functional.", "The remaining notes are on the crystal's structure and ground state.", "The crystal lies 80 meV per atom above another structure of this formula, a measured one (COD 1011054) in space group P6_3mc.", "At its size, the gap in r²SCAN is typically 20 to 40% too narrow, by our tests, and can be under half the real one."]}, "run_times": {"this_property": ["Our DFT code, r²SCAN single point, 8 runs (2 atoms): from 4 s (7×7×7 k-mesh) to 5 s (1,024 k-points) on 4 vCPUs (AMD EPYC), summing to 33 s.", "Our DFT code, r²SCAN DFPT permittivity and Born charges with their ground state (2 atoms, 7×7×7 k-mesh, further k-points of its own for the field's response): 9 s on 4 vCPUs (AMD EPYC).", "The learned potential PET-OMAD, relaxation, and quasi-harmonic phonons in supercells (2-atom unit cell): 24 s on 4 vCPUs (Intel Xeon).", "Our DFT code, r²SCAN single point with band energies, 9 runs (2 atoms, 8×8×8 k-mesh): from 4 s to 6 s (both of those: bands at 32 k-points) on 4 vCPUs (AMD EPYC), summing to 42 s.", "The learned potential PET-MAD, relaxation, and quasi-harmonic phonons in supercells (2-atom unit cell): 79 s on 4 vCPUs (Intel Xeon)."]}}